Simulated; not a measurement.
{"property": "core-level binding energies and their shifts (XPS)", "surface": "bare Mo(110)", "species": "BF3 (boron trifluoride), adsorbed whole. Its B is bonded to 3 Mo of the surface; 3 of its F are each bonded to 1 Mo of the surface.", "structure_from": "r²SCAN+rVV10 in our DFT code relaxed it, after a search with a learned potential. It's the lowest structure found in which the adsorbate stays whole, and its reactions, which may lead lower, weren't searched for. In that functional it lies at -0.89 eV from the clean slab and the free adsorbate.", "series": ["Core levels after adsorption of compounds of B on bare Mo(110), changing the ligands", "Core levels after adsorption of the compounds MF3 on bare Mo(110), changing the central atom M", "Core levels after adsorption of BF3 on the close-packed faces of bare metals, changing the metal", "Core levels after adsorption of BF3 on the metals, nitrides and oxides that meet in selective deposition, changing the surface"], "slab": "The slab was cut from the bulk crystal, with 4 atomic layers. The lowest 2 are held at the bulk's places. Here its cell has 64 Mo, B and 3 F in all, on 1.12 nm², which makes 0.89 of the added species per nm².", "definition": "A binding energy is the energy that takes one electron out of that atom's core shell, with the other electrons relaxed and the nuclei held, as in the main line of an X-ray photoelectron spectrum (XPS). It counts from the Fermi level. For a shift from a gas, the clean face's work function is added. A shift is this line less the other, so that a positive one is a higher binding energy. Its initial-state part is the change in the depth of the shell's Kohn–Sham level without a hole, and its final-state part is the rest, which is negative where the hole is better screened. Satellites, multiplets and vibrations are left out.", "method": "Plane-wave PAW DFT in VASP 6.6.1, in r²SCAN, RPBE and PBEsol, all on that one structure, with a cutoff of 450 eV, real-space projectors, Gaussian smearing of 0.15 eV, a Γ-centred 3×3 mesh, and the Coulomb kernel cut off across the vacuum. The PAW files are Mo_sv, B and F. Each energy is the difference of two self-consistent total energies, with and without the hole (ΔSCF). The hole is spherical and has no spin, and the rest of the core is frozen. The runs have no spin. The electron goes to the Fermi level. Our own classical correction, for a charge and its mirror image with the calculated dipole, takes out the repulsion of the hole's periodic images. Charges are Bader's, from critic2, and count the hole's own. They're only a rough guide to a shift, since a hole makes its atom's basin swell, and the border between two atoms of one element moves easily. So a species' gain of Bader electrons overstates what the hole draws from the slab, most of all where its atom is bonded to the surface. A bond here is a distance within about 0.4 Å of the sum of two covalent radii.", "scale": "The calculation gives only differences, so each functional is made to match one measured line of each element, which no shift depends on: B 1s at 199.98 eV in BCl3 gas (as given by Beach, 1985); F 1s at 694.31 eV in HF gas (as given by Beach, 1985); Mo 3d5/2 at 227.9 eV from the Fermi level in molybdenum (as given by the X-Ray Data Booklet).", "known_errors": "Our lab check was on faces of metals, clean and with atoms or small molecules. r²SCAN missed 19 measured shifts of the substrate's own top atoms by 0.07 eV on average, or 20% of their mean size (RPBE by 0.06 eV and PBEsol by 0.06 eV), and by 0.1 at most, and had the right sign in 15 of the 15 of 0.2 eV or more. It missed 34 binding energies by 0.20 eV on average, or 0.05% (RPBE by 0.26 eV and PBEsol by 0.27 eV), and by 0.7 at most. In a change of those from one species or surface to another it missed by 0.29 eV, or 23% of the changes' mean size. That met our own marks. It had no case like this one, with such a species on this sort of substrate, so these values' errors may be larger. On the molecules by which we chose the PAW files, r²SCAN's shifts differed on average from those of all-electron PySCF, whose whole core relaxes, by 0.10 eV for B (3%; 5 molecules; 0.12 eV in the final-state part alone), 0.03 eV for F (3%; 8 molecules; 0.01 eV in the final-state part alone) and 0.17 eV for Mo (3%; 4 molecules; 0.04 eV in the final-state part alone). In tests on Al, Cu or Ru, a line moved by 0.02 eV on average and 0.07 at most with the holes twice as far apart, at the same coverage (6 holes, in PBEsol); by 0.01 eV on average and 0.02 at most with a finer k-mesh (6 holes, in PBEsol); by 0.04 eV on average and 0.14 at most with a cutoff of 600 eV and exact projectors (6 holes, in r²SCAN). At the top of a tall species the holes' distance moved one by 0.11 eV. No thicker slab of a metal was tested. No shift of a surface species from a free molecule was checked against measurements, and such a one also has the error of the face's vacuum level. The lines are for this coverage, and include the field of the species in the other cells. In three PBEsol tests outside metals, a quarter of the coverage moved a line by 0.14 to 0.37 eV, or 14 to 27% of the species' change to the vacuum level. A line also depends on its structure: bonds 0.02 Å shorter moved one molecule's Hf 4f by 0.22 eV.", "substrate": {"about": "Its own lines are of a hole in a supercell of 64 atoms of the bulk crystal, at the slab's calculated lattice. The scales' crystals have lattices of their own, so even a pure metal's line can differ a little from the one that sets its scale.", "binding_energy_eV": {"Mo 3d5/2": {"r²SCAN": 227.9, "RPBE": 227.9, "PBEsol": 227.9}}, "clean_face's_work_function_eV": {"r²SCAN": 4.63, "RPBE": 4.45, "PBEsol": 4.74}, "work_function_with_the_species_in_r²SCAN_eV": 4.76}, "lines": [{"line": "B 1s", "atom": "B1", "which_is": "B in BF3, bonded to 3 F, and to 3 Mo of the surface", "atoms_like_it_with_itself": 1, "bond_lengths_ang": {"F": [1.39, 1.41, 1.41], "surface Mo": [2.47, 2.57, 2.57]}, "height_over_the_clean_face's_outermost_heavy_atom_ang": 2.0, "binding_energy_eV": {"r²SCAN": 192.68, "RPBE": 192.9, "PBEsol": 192.81}, "shifts": [{"from": "free BF3's B bonded to 3 F", "eV": {"r²SCAN": -5.6, "RPBE": -5.43, "PBEsol": -5.2}, "initial-state_part_in_r²SCAN_eV": -0.52, "final-state_part_in_r²SCAN_eV": -5.08}], "in_r²SCAN": {"bader_charge_without_and_with_the_hole_e": [1.69, 1.35], "species'_gain_of_bader_electrons_with_the_hole": 0.81, "correction_for_the_hole's_images_already_included_eV": -0.01}}, {"line": "F 1s", "atom": "F2", "which_is": "F in BF3, bonded to B, and to Mo of the surface", "atoms_like_it_with_itself": 3, "bond_lengths_ang": {"B": [1.41], "surface Mo": [2.33]}, "height_over_the_clean_face's_outermost_heavy_atom_ang": 2.4, "binding_energy_eV": {"r²SCAN": 686.13, "RPBE": 686.04, "PBEsol": 686.1}, "shifts": [{"from": "free BF3's F bonded to B", "eV": {"r²SCAN": -4.05, "RPBE": -4.14, "PBEsol": -3.94}, "initial-state_part_in_r²SCAN_eV": -0.13, "final-state_part_in_r²SCAN_eV": -3.92}], "in_r²SCAN": {"bader_charge_without_and_with_the_hole_e": [-0.85, -0.09], "species'_gain_of_bader_electrons_with_the_hole": 0.5, "range_of_the_like_atoms'_initial-state_shifts_from_this_one_eV": [-0.22, 0.0], "correction_for_the_hole's_images_already_included_eV": -0.02}}, {"line": "Mo 3d5/2", "atom": "Mo3", "which_is": "surface Mo bonded to 10 Mo, and to F and B of the species", "atoms_like_it_with_itself": 3, "bond_lengths_ang": {"Mo": "2.70 to 3.17", "species F": [2.34], "species B": [2.57]}, "height_over_the_clean_face's_outermost_heavy_atom_ang": 0.1, "binding_energy_eV": {"r²SCAN": 227.88, "RPBE": 227.85, "PBEsol": 227.86}, "shifts": [{"from": "the substrate's own line", "eV": {"r²SCAN": -0.02, "RPBE": -0.04, "PBEsol": -0.04}, "initial-state_part_in_r²SCAN_eV": 0.13, "final-state_part_in_r²SCAN_eV": -0.15}], "in_r²SCAN": {"bader_charge_without_and_with_the_hole_e": [0.2, -0.24], "range_of_the_like_atoms'_initial-state_shifts_from_this_one_eV": [-0.15, 0.0], "correction_for_the_hole's_images_already_included_eV": 0.0}}], "agreement_of_the_functionals": {"shifts_whose_sign_they_agree_on": 2, "shifts_whose_sign_they_disagree_on": 0, "other_shifts_within_0.1_eV_of_zero_in_one_or_more": 1, "their_mean_span": "0.21 eV, or 6% of the shifts' mean size"}, "clean_face's_top_atoms'_binding_energies_in_r²SCAN_eV": ["Mo bonded to 10 Mo, 0.0 Å deep: 227.71", "Mo bonded to 14 Mo, 2.1 Å deep: 228.03"], "structure": {"about": "In Å, with z along the outward normal. The atoms with lines are numbered, and the rest of the species and the slab's nearest atoms follow.", "cell_ang": [[10.891, 0.0, 0.0], [-3.63, 10.268, 0.0], [0.0, 0.0, 20.0]], "atoms": ["B1 0.00 0.00 0.00", "F2 -0.11 -1.34 0.40", "Mo3 1.51 0.87 -1.89", "F -1.07 0.75 0.47", "F 1.23 0.55 0.40", "Mo -0.32 -1.71 -1.89", "Mo -1.25 0.88 -1.94", "Mo 0.57 -0.41 -4.08", "Mo 2.40 2.15 -4.09", "Mo 4.22 0.87 -1.97", "Mo 0.58 3.46 -1.97", "Mo 2.44 -1.73 -1.99", "Mo 3.30 -0.41 -4.09", "Mo -0.32 2.15 -4.09", "Mo 3.31 3.44 -1.96"]}, "run_times": ["the ground state of a slab in VASP, in PBEsol and then RPBE and then r²SCAN (68 atoms): 2,728 s on 16 vCPUs (AMD EPYC).", "a core hole of a slab in VASP, in PBEsol and then RPBE and then r²SCAN, 3 runs (68 atoms): 2,421 to 2,950 s each on 16 vCPUs (AMD EPYC, Intel Xeon)."]}